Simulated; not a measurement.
{"material": "amorphous Al₇₅P₁₈Ge₇ oxide", "family": "silicate glasses and oxynitrides", "design": {"base": "Al", "second": "P", "second_percent": 18, "third": "Ge", "third_percent": 7, "fourth": null, "fourth_percent": 0, "nitrogen": 0}, "nominal_atomic_percent": {"Al": 27.62, "Ge": 2.58, "O": 63.17, "P": 6.63}, "method": "One cell of this glass, which learned potentials quenched from the melt and DFT then relaxed. One cell's values scatter about the glass's. Springs kept the hot anions from pairing. So fast a quench leaves more disorder than a real glass has, and the composition may really crystallise or unmix. VASP then calculated the cells in r²SCAN+rVV10 at one k-point, without spin. A cell counts as relaxed if no force is over 0.15 eV/Å. A learned potential proposes how the ions follow a strain or a field, and directions in which it slides are pinned. That can leave one cell's modulus a fifth too high. The moduli are Voigt's averages, an upper bound. Neighbours are counted within 1.32 times the cation's usual distance to its three nearest anions, and their means are over the cations. The mean bond length averages each kind of bond's median. The formation energy is from the elements' crystals and molecules, whose runs had their own cutoff and k-meshes, with no correction. The electrons' responses are plain r²SCAN's. The spectrum is of independent electrons on a finer mesh, with the empty bands raised by HSE06's shift. Tauc's line is fitted where α is 30,000 to 200,000 per cm, and no gap is given where it ends well below the cells' lowest transitions. The index is at 633 nm, from ε∞ in a finite field, with that spectrum's dispersion.", "check_against_measurements": {"summary": "Against measurements on dense films and bulk glasses of oxides and oxynitrides, this method's mean error, and its root-mean-square error in a change, were: density 1% low and 5% (45 cases); Young's modulus 18% low and 21% (29 cases); index 1% high and 3% (34 cases); dielectric constant κ 3% low and 37% (76 cases); Tauc gap 13% low and 23% (31 cases, and 1 with no value). Over amorphous materials of all sorts, they were 1% high and 2% for 50 bond lengths, and 1% high and 13% for 53 coordination numbers. No formation energy or thermal conductivity was compared.", "properties": {"density": {"bar": "met", "least_change_taken_as_resolved": "12%"}, "Young's modulus": {"bar": "missed, with an error in a change of 21% (23% among films), against a bar of 11% and 64% for predicting no change", "least_change_taken_as_resolved": "26%"}, "refractive index": {"bar": "missed, with an error in a change of 4.1% among films, against a bar of 3.5% and 19% for predicting no change", "least_change_taken_as_resolved": "7%"}, "dielectric constant κ": {"bar": "missed, with an error in a change of 37% (45% among films), against a bar of 15% and 90% for predicting no change", "least_change_taken_as_resolved": "57%"}, "Tauc gap": {"bar": "missed, with an error in a change of 23%, against a bar of 9% and 39% for predicting no change", "least_change_taken_as_resolved": "26%"}, "mean bond length": {"bar": "missed, with an error in a change of 2.7% among films, against a bar of 2% and 22% for predicting no change", "least_change_taken_as_resolved": "4%"}, "mean coordination number": {"bar": "missed, with an error in a change of 13% (15% among films), against a bar of 10% and 69% for predicting no change", "least_change_taken_as_resolved": "17%"}}}, "atoms_in_the_cell": {"Al": 27, "Ge": 3, "O": 64, "P": 7}, "density_g_per_cm3": 3.255, "youngs_modulus_gpa": 136.009, "mean_coordination": 4.649, "mean_bond_length_angstrom": 1.781, "formation_energy_ev_per_atom": -2.918, "bulk_modulus_gpa": 95.24, "shear_modulus_gpa": 53.887, "failures": [], "structure_from_the_learned_potential": {"cubic_cell_side_angstrom": 10.348, "positions_angstrom": {"Al": [[5.811, 4.587, 3.87], [10.18, 8.387, 0.39], [5.088, 2.69, 0.921], [3.277, 2.021, 8.544], [2.28, 6.724, 5.576], [5.453, 0.33, 10.18], [2.337, 4.113, 0.168], [1.954, 7.183, 2.781], [0.754, 2.034, 3.997], [6.55, 3.504, 6.498], [1.584, 4.535, 3.288], [7.928, 8.984, 2.116], [5.88, 7.855, 0.15], [3.547, 3.001, 5.349], [4.997, 0.988, 3.079], [9.672, 5.445, 9.529], [6.04, 4.766, 9.494], [2.931, 8.754, 0.611], [5.146, 8.424, 6.106], [4.805, 0.842, 6.221], [7.218, 0.495, 7.452], [10.093, 0.23, 6.547], [4.456, 5.297, 1.61], [8.766, 3.604, 3.72], [8.71, 0.318, 9.705], [1.621, 4.788, 8.091], [4.552, 5.644, 6.715]], "Ge": [[7.396, 7.013, 8.082], [2.59, 9.875, 4.572], [5.028, 7.966, 3.094]], "O": [[8.15, 3.326, 7.273], [0.613, 6.828, 6.203], [4.263, 4.155, 0.133], [4.55, 1.752, 9.705], [7.019, 8.178, 9.26], [5.861, 9.801, 6.931], [3.644, 1.999, 2.108], [1.319, 8.133, 1.382], [8.921, 7.536, 2.197], [2.702, 5.371, 6.879], [3.623, 2.094, 6.856], [6.655, 1.076, 3.915], [9.624, 7.142, 9.715], [5.521, 6.156, 0.254], [9.633, 4.126, 5.385], [2.297, 0.633, 8.687], [1.389, 1.002, 2.68], [10.231, 4.467, 7.796], [8.894, 1.934, 0.041], [8.339, 5.27, 3.045], [0.958, 9.475, 7.361], [1.977, 8.252, 4.276], [5.785, 1.023, 1.448], [2.309, 8.514, 9.265], [6.298, 8.395, 1.838], [2.443, 5.89, 4.053], [9.157, 1.78, 4.09], [7.982, 2.935, 2.171], [7.121, 3.852, 4.779], [1.271, 0.632, 5.1], [8.724, 7.456, 7.031], [8.198, 0.44, 5.788], [5.253, 6.139, 3.114], [5.519, 4.488, 7.775], [5.901, 8.407, 4.507], [6.174, 1.842, 6.813], [7.698, 5.49, 8.885], [3.626, 7.561, 1.943], [8.734, 9.503, 0.704], [4.744, 4.377, 5.359], [8.473, 9.837, 3.477], [6.763, 3.378, 0.072], [8.931, 0.203, 7.96], [3.974, 9.8, 3.258], [2.099, 3.231, 4.456], [9.094, 4.347, 0.414], [8.985, 6.941, 4.651], [4.403, 1.653, 4.614], [5.999, 6.927, 6.989], [5.314, 3.831, 2.379], [1.729, 2.496, 0.688], [2.682, 0.128, 0.828], [9.89, 9.042, 5.498], [0.161, 3.502, 3.066], [1.186, 5.308, 9.739], [3.707, 9.758, 5.924], [2.591, 4.95, 1.788], [10.332, 2.133, 6.731], [4.652, 9.082, 10.295], [3.914, 7.177, 5.974], [2.445, 3.472, 8.801], [0.37, 6.135, 2.952], [6.927, 0.461, 9.276], [0.328, 9.874, 9.763]], "P": [[2.322, 1.398, 1.545], [8.052, 0.692, 4.292], [8.237, 3.125, 0.705], [9.245, 6.44, 3.185], [9.568, 3.462, 6.745], [9.713, 7.629, 5.888], [1.504, 9.708, 8.742]]}}, "structure_relaxed_by_dft": {"cubic_cell_side_angstrom": 10.372, "positions_angstrom": {"Al": [[5.81, 4.589, 3.879], [10.187, 8.398, 0.397], [5.108, 2.686, 0.921], [3.287, 2.021, 8.564], [2.287, 6.741, 5.586], [5.479, 0.322, 10.204], [2.35, 4.117, 0.166], [1.954, 7.223, 2.792], [0.752, 2.051, 4.015], [6.561, 3.517, 6.513], [1.599, 4.55, 3.288], [7.948, 9.008, 2.125], [5.893, 7.861, 0.159], [3.556, 3.003, 5.368], [5.015, 0.991, 3.089], [9.69, 5.45, 9.558], [6.047, 4.765, 9.517], [2.935, 8.782, 0.615], [5.16, 8.437, 6.124], [4.822, 0.84, 6.233], [7.235, 0.5, 7.465], [10.125, 0.242, 6.562], [4.474, 5.287, 1.612], [8.784, 3.623, 3.727], [8.731, 0.307, 9.719], [1.624, 4.791, 8.111], [4.558, 5.66, 6.735]], "Ge": [[7.412, 7.011, 8.106], [2.597, 9.91, 4.588], [5.037, 7.976, 3.103]], "O": [[8.165, 3.346, 7.277], [0.625, 6.868, 6.207], [4.284, 4.146, 0.134], [4.556, 1.734, 9.728], [7.023, 8.182, 9.283], [5.887, 9.821, 6.932], [3.667, 1.993, 2.106], [1.315, 8.155, 1.374], [8.947, 7.563, 2.202], [2.703, 5.379, 6.893], [3.629, 2.084, 6.872], [6.677, 1.081, 3.912], [9.642, 7.148, 9.742], [5.525, 6.16, 0.258], [9.645, 4.144, 5.393], [2.25, 0.677, 8.737], [1.407, 1.032, 2.699], [10.255, 4.476, 7.802], [8.893, 1.918, 0.055], [8.378, 5.291, 3.05], [0.976, 9.524, 7.378], [1.976, 8.284, 4.286], [5.8, 1.021, 1.451], [2.331, 8.574, 9.28], [6.318, 8.401, 1.847], [2.442, 5.913, 4.056], [9.176, 1.794, 4.087], [8.008, 2.952, 2.175], [7.133, 3.864, 4.786], [1.257, 0.639, 5.115], [8.743, 7.4, 7.026], [8.217, 0.471, 5.793], [5.259, 6.14, 3.112], [5.534, 4.498, 7.792], [5.912, 8.406, 4.521], [6.19, 1.849, 6.822], [7.712, 5.487, 8.92], [3.621, 7.601, 1.955], [8.743, 9.518, 0.702], [4.754, 4.382, 5.377], [8.493, 9.868, 3.486], [6.78, 3.377, 0.079], [8.953, 0.214, 7.97], [3.988, 9.831, 3.278], [2.112, 3.241, 4.465], [9.118, 4.331, 0.401], [9.044, 6.973, 4.639], [4.415, 1.658, 4.625], [6.004, 6.939, 7.014], [5.33, 3.824, 2.386], [1.75, 2.5, 0.694], [2.668, 0.124, 0.849], [9.875, 9.07, 5.552], [0.164, 3.524, 3.087], [1.182, 5.302, 9.762], [3.721, 9.783, 5.941], [2.613, 4.948, 1.787], [10.345, 2.154, 6.737], [4.668, 9.102, 10.335], [3.918, 7.197, 5.994], [2.473, 3.488, 8.821], [0.383, 6.154, 2.936], [6.945, 0.453, 9.287], [0.309, 9.879, 9.777]], "P": [[2.337, 1.403, 1.556], [8.074, 0.704, 4.297], [8.254, 3.122, 0.707], [9.285, 6.46, 3.177], [9.582, 3.481, 6.754], [9.733, 7.645, 5.901], [1.497, 9.752, 8.768]]}}, "run_times": ["melt and quench on the learned potential PET-MAD-S 1.6 (with VASP's single points, to correct its pressure), 6 runs (98 to 101 atoms): 3,210 to 5,504 s each on 4 vCPUs (AMD EPYC, Intel Xeon).", "r²SCAN+rVV10 relaxation in VASP, 6 runs (98 to 101 atoms): 318 to 493 s each on 16 vCPUs (AMD EPYC, Intel Xeon).", "r²SCAN response to a field in VASP, 4 runs (98 to 100 atoms): 621 to 1,128 s each on 16 vCPUs (AMD EPYC, Intel Xeon).", "r²SCAN+rVV10 force constants in VASP, 4 runs (98 to 100 atoms): 742 to 1,140 s each on 16 vCPUs (AMD EPYC).", "r²SCAN+rVV10 elastic constants in VASP, 6 runs (98 to 101 atoms): 1,261 to 1,496 s each on 16 vCPUs (AMD EPYC).", "HSE06 levels in VASP, 4 runs (98 to 100 atoms): 121 to 165 s each on 16 vCPUs (AMD EPYC).", "r²SCAN optical spectrum in VASP, 4 runs (98 to 100 atoms): 412 to 562 s each on 16 vCPUs (AMD EPYC, Intel Xeon)."]}